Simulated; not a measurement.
{"material": "Tl on GaN(0001)", "family": "contacts to nitride semiconductors", "design": {"semiconductor": "GaN", "face": "(0001)", "contact": "Tl"}, "name": "Tl on GaN(0001)", "semiconductor": "GaN", "semiconductor_face": "(0001)", "contact": "Tl", "contact_structure": "hcp", "contact_space_group": "P6_3/mmc", "spin": "none, so any magnetic order is left out", "terminating_element": null, "segregated_element": null, "method": "Periodic cells of alternating semiconductor and contact, each with two interfaces and its own orientation of the contact, which takes the strain. The learned potential PET-MAD chose each cell's endings and arrangement. Our DFT code then relaxed all but the semiconductor's middle in r²SCAN (PAW, 480 eV). A barrier joins r²SCAN's Fermi level to the bulk's HSE06 band edges through the electrostatic potential in that middle, with spin–orbit coupling in the valence edge. It is the named face's, and the interface energy is the mean of that face's and the opposite one's. The interface energy is against the bulk semiconductor and the strained contact, whose strain energy is the learned potential's, at the chemical potentials given, which are in the middle of any range that is left free, and against the pure element for any added atoms. That with no reservoir has each cell at the potentials that favour it least, of those that the two crystals allow. A relaxation has settled once its forces are under 0.12 eV/Å and the next step promises under 0.03 eV, or once they are under 0.35 eV/Å and two steps have gained under 0.03 eV.", "check_against_measurements": {"summary": "This method failed its comparison with measurements on such contacts. Against published electron barriers of 13 contacts on GaN and AlN, it was 1.16 eV off (root mean square), though studies of n-type and p-type layers differ by more than that among themselves. Within one study, the difference between two contacts was 1.00 eV off, which is worse than the 0.42 eV of predicting none. AlGaN₂, BN, most compounds and interface energies are unchecked. That comparison came before the search was made to favour stoichiometric faces, and a rerun of most of its cases was still worse than predicting none. The calculated gaps of GaN and AlN are 3.15 and 5.61 eV, against a measured 3.43 (Liu et al., MRS Proceedings) and 6.02 (Physical Review B 82, 075208, 2010). So these values are this method's, and aren't known to be a real contact's.", "properties": {}}, "notes": ["with one cell, the barrier is that of the arrangement found, and another search could give a different one", "on this polar face the barrier is rough, as the potential's slope in the semiconductor's middle is followed in a straight line to the face", "every interface is clean and at 0 K; the search lets the outer 3 to 4 Å of each crystal mix, which for a reactive metal can take up most or all of the contact, as that may be only 11 Å thick", "the search is short and can miss the lowest arrangement, and the barriers have no image lowering or band bending", "the k-mesh is shifted to leave out the zone's centre, so states at a band's very edge aren't sampled; a negative barrier means that the Fermi level lies in the band, and its size is rough", "VASP supplied the band edges' small steps from the k-mesh to the true extrema, and the spin–orbit shift", "in choosing the cells, any more or less N than a stoichiometric face has was priced at whichever end of the semiconductor's range of chemical potentials favours it least", "the search could add or remove outer atoms, so the element that meets the contact needn't be the one that usually ends this face"], "electron_barrier_eV": 0.57, "hole_barrier_eV": 2.59, "hse06_band_gap_eV": 3.15, "interface_energy_J_per_m2": 1.57, "interface_energy_with_no_reservoir_J_per_m2": 1.57, "values_are": "means over the cells", "cells_without_a_result": 0, "barrier_standard_error_eV": 0.27, "barrier_standard_error_is": "from the 0.27 eV by which such a contact's cells usually scatter", "chemical_potentials_against_the_elements_eV": {"Ga": -0.65, "N": -0.65, "Tl": 0.0}, "cells": [{"contact_face": "(0001)", "contact_strains_percent": [4.2, 4.2], "area_angstrom2": 35.2, "formula": "Ga36N36Tl22", "electron_barrier_eV": 0.57, "hole_barrier_eV": 2.59, "interface_energy_J_per_m2": 1.57, "rough_electron_barrier_at_the_opposite_face_eV": 2.23, "k_mesh": [6, 6, 1], "largest_force_eV_per_angstrom": 0.092, "relaxation_settled": true, "thickest_mixed_layer_angstrom": 0.0, "contact_atoms": 22, "contact_atoms_over_3.6_angstrom_from_the_semiconductors": 15, "structure_from_the_learned_potential": {"lattice_angstrom": [[6.377, 0.0, 0.0], [-3.188, 5.523, 0.0], [-2.587, 2.175, 42.759]], "species": ["Tl", "Tl", "Tl", "Tl", "Tl", "Tl", "Tl", "N", "N", "N", "N", "Ga", "Ga", "Ga", "Ga", "N", "N", "N", "N", "Ga", "Ga", "Ga", "Ga", "N", "N", "N", "N", "Ga", "Ga", "Ga", "Ga", "N", "N", "N", "N", "Ga", "Ga", "Ga", "Ga", "N", "N", "N", "N", "Ga", "Ga", "Ga", "Ga", "N", "N", "N", "N", "Ga", "Ga", "Ga", "Ga", "N", "N", "N", "N", "Ga", "Ga", "Ga", "Ga", "Ga", "N", "N", "N", "N", "Ga", "Ga", "Ga", "Ga", "Ga", "N", "N", "N", "Ga", "Ga", "N", "Tl", "Tl", "Tl", "Tl", "Tl", "Tl", "Tl", "Tl", "Tl", "Tl", "Tl", "Tl", "Tl", "Tl", "Tl"], "cartesian_positions_angstrom": [[0.117, 5.252, -16.227], [3.284, 3.442, -15.971], [0.118, 1.607, -15.972], [1.603, 2.756, -13.01], [-1.571, 2.756, -13.009], [3.192, 5.504, -13.007], [3.194, 0.003, -13.007], [1.596, 2.761, -10.659], [-1.591, 2.761, -10.66], [0.002, -0.0, -10.659], [3.19, 0.001, -10.66], [3.192, 1.842, -10.058], [0.003, 1.841, -10.056], [1.596, 4.602, -10.057], [-1.591, 4.602, -10.057], [-1.592, 4.603, -8.09], [3.191, 1.842, -8.09], [1.596, 4.603, -8.09], [0.002, 1.841, -8.089], [3.191, 0.001, -7.468], [1.597, 2.762, -7.468], [-1.592, 2.762, -7.468], [0.002, 0.001, -7.468], [0.001, -0.0, -5.506], [4.784, 2.761, -5.506], [0.001, 5.522, -5.506], [1.595, 2.761, -5.506], [1.596, 4.602, -4.876], [3.19, 1.841, -4.875], [-1.593, 4.602, -4.875], [0.002, 1.841, -4.876], [1.594, 4.602, -2.917], [3.188, 1.841, -2.917], [-1.594, 4.602, -2.917], [0.0, 1.841, -2.917], [0.0, 0.0, -2.277], [4.783, 2.761, -2.277], [0.0, 5.522, -2.277], [1.594, 2.761, -2.277], [0.0, 0.0, -0.32], [4.783, 2.761, -0.32], [0.0, 5.522, -0.32], [1.594, 2.761, -0.32], [1.594, 4.602, 0.32], [3.188, 1.841, 0.32], [-1.594, 4.602, 0.32], [0.0, 1.841, 0.32], [1.594, 4.602, 2.277], [3.188, 1.841, 2.277], [-1.594, 4.602, 2.277], [0.0, 1.841, 2.277], [0.0, 0.0, 2.917], [4.783, 2.761, 2.917], [0.0, 5.522, 2.917], [1.594, 2.761, 2.917], [-0.001, 0.001, 4.883], [4.782, 2.762, 4.881], [0.001, 5.522, 4.882], [1.592, 2.762, 4.882], [1.594, 4.602, 5.502], [3.188, 1.842, 5.496], [-1.594, 4.604, 5.5], [-0.002, 1.842, 5.5], [4.773, 2.766, 8.082], [1.594, 4.598, 7.475], [-1.593, 4.608, 7.474], [-0.007, 1.843, 7.475], [3.185, 1.842, 7.467], [1.593, 2.755, 8.081], [3.186, 5.525, 8.076], [0.005, 5.529, 8.083], [3.184, 1.842, 10.768], [-0.02, 1.842, 10.678], [0.016, 5.531, 10.062], [3.184, 5.521, 10.062], [1.586, 2.74, 10.063], [-1.589, 4.614, 10.673], [1.595, 4.589, 10.676], [4.762, 2.775, 10.06], [5.145, 1.768, 13.3], [2.127, 0.067, 13.32], [2.173, 3.597, 13.313], [0.928, 1.846, 15.854], [4.185, 3.694, 15.913], [4.164, -0.028, 15.931], [5.109, 1.866, 18.62], [1.885, 3.654, 18.601], [1.863, 0.055, 18.616], [3.945, 3.733, 21.267], [3.969, 0.042, 21.249], [0.765, 1.91, 21.368], [4.924, 1.894, 23.94], [1.843, 3.802, 23.965], [1.852, -0.005, 23.913]]}, "structure_relaxed_in_r2scan": {"lattice_angstrom": [[6.377, 0.0, 0.0], [-3.188, 5.523, 0.0], [-2.744, 1.864, 42.479]], "species": ["Tl", "Tl", "Tl", "Tl", "Tl", "Tl", "Tl", "N", "N", "N", "N", "Ga", "Ga", "Ga", "Ga", "N", "N", "N", "N", "Ga", "Ga", "Ga", "Ga", "N", "N", "N", "N", "Ga", "Ga", "Ga", "Ga", "N", "N", "N", "N", "Ga", "Ga", "Ga", "Ga", "N", "N", "N", "N", "Ga", "Ga", "Ga", "Ga", "N", "N", "N", "N", "Ga", "Ga", "Ga", "Ga", "N", "N", "N", "N", "Ga", "Ga", "Ga", "Ga", "Ga", "N", "N", "N", "N", "Ga", "Ga", "Ga", "Ga", "Ga", "N", "N", "N", "Ga", "Ga", "N", "Tl", "Tl", "Tl", "Tl", "Tl", "Tl", "Tl", "Tl", "Tl", "Tl", "Tl", "Tl", "Tl", "Tl", "Tl"], "cartesian_positions_angstrom": [[0.029, 5.18, -16.111], [3.275, 3.372, -15.817], [0.128, 1.545, -15.848], [1.528, 2.748, -13.016], [-1.588, 2.822, -13.003], [3.103, 5.496, -13.015], [3.169, 0.077, -12.988], [1.602, 2.756, -10.665], [-1.588, 2.753, -10.662], [0.01, -0.008, -10.668], [3.195, -0.006, -10.66], [3.195, 1.836, -10.062], [0.008, 1.834, -10.065], [1.603, 4.595, -10.063], [-1.588, 4.594, -10.062], [-1.59, 4.597, -8.092], [3.192, 1.836, -8.092], [1.598, 4.598, -8.094], [0.004, 1.836, -8.094], [3.192, -0.004, -7.47], [1.598, 2.756, -7.47], [-1.59, 2.756, -7.47], [0.004, -0.004, -7.47], [-0.001, -0.001, -5.506], [4.782, 2.76, -5.506], [-0.001, 5.522, -5.506], [1.593, 2.76, -5.506], [1.593, 4.601, -4.879], [3.187, 1.84, -4.879], [-1.595, 4.601, -4.879], [-0.001, 1.84, -4.879], [1.594, 4.602, -2.917], [3.188, 1.841, -2.917], [-1.594, 4.602, -2.917], [0.0, 1.841, -2.917], [0.0, 0.0, -2.277], [4.783, 2.761, -2.277], [0.0, 5.522, -2.277], [1.594, 2.761, -2.277], [0.0, 0.0, -0.32], [4.783, 2.761, -0.32], [0.0, 5.522, -0.32], [1.594, 2.761, -0.32], [1.594, 4.602, 0.32], [3.188, 1.841, 0.32], [-1.594, 4.602, 0.32], [0.0, 1.841, 0.32], [1.594, 4.602, 2.277], [3.188, 1.841, 2.277], [-1.594, 4.602, 2.277], [0.0, 1.841, 2.277], [0.0, 0.0, 2.917], [4.783, 2.761, 2.917], [0.0, 5.522, 2.917], [1.594, 2.761, 2.917], [-0.001, -0.004, 4.884], [4.782, 2.76, 4.884], [0.002, 5.52, 4.884], [1.593, 2.756, 4.884], [1.595, 4.595, 5.509], [3.189, 1.838, 5.506], [-1.592, 4.601, 5.507], [-0.002, 1.836, 5.508], [4.782, 2.762, 8.1], [1.6, 4.581, 7.479], [-1.585, 4.601, 7.476], [-0.004, 1.828, 7.479], [3.195, 1.833, 7.474], [1.597, 2.737, 8.104], [3.191, 5.507, 8.099], [0.014, 5.517, 8.103], [3.195, 1.838, 10.787], [-0.026, 1.815, 10.706], [0.026, 5.523, 10.073], [3.18, 5.499, 10.076], [1.583, 2.714, 10.081], [-1.581, 4.622, 10.736], [1.586, 4.564, 10.722], [4.773, 2.781, 10.072], [5.062, 1.966, 13.267], [2.013, 0.095, 13.359], [2.159, 3.75, 13.342], [0.804, 1.9, 15.742], [4.116, 3.646, 15.971], [4.2, -0.007, 15.816], [5.126, 1.812, 18.637], [1.877, 3.652, 18.521], [1.939, 0.022, 18.495], [3.865, 3.749, 21.122], [3.976, -0.01, 21.191], [0.829, 1.872, 21.243], [5.032, 2.114, 23.715], [1.901, 3.908, 23.914], [1.989, 0.193, 23.783]]}}], "run_times": ["structure search with the learned potential PET-MAD (94 atoms): 503 s on 16 vCPUs (AMD EPYC).", "r²SCAN relaxation in our DFT code (94 atoms): 61 s on 16 vCPUs (AMD EPYC).", "r²SCAN single point in our DFT code (94 atoms): 453 s on 16 vCPUs (AMD EPYC)."]}